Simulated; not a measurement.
{"material": "amorphous Ge₂₅Te₄₉.₅Se₂₅.₅", "family": "chalcogenide glasses", "design": {"Ge": 25, "As": 0, "Sb": 0, "Si": 0, "Ga": 0, "chalcogens": {"Te": 66, "Se": 34}}, "nominal_atomic_percent": {"Ge": 25, "Te": 49.5, "Se": 25.5}, "method": "A learned potential (a NEP fitted to r²SCAN-D3) cooled 16 melts of about 400 atoms from 1400 K at 0.5 K/ps in LAMMPS. The melts were cooled under 0.1 GPa, which was then released. The densities and neighbours are the potential's, at 300 K, over the 16 that stayed amorphous. The mean coordination counts an atom's neighbours, which lie within 1.18 times the sum of the covalent radii. The neighbours are counted in the same way. The rest are means over small cells, which the potential quenched faster. r²SCAN-D3 in the DFT code relaxed the atoms without spin, in a cell whose volume the potential had set, and HSE06 was run on the result. A gap lies between a cell's highest filled and lowest empty levels at Γ. The gap without tail states leaves about four orbitals per hundred atoms out of each band. The formation energy is from the elements' crystals, with no correction. The quench is many orders of magnitude faster than any real melt's, and the glass has no hydrogen or pores, so a deposited film may be denser or lighter. This composition may crystallise or unmix when it is really melted. In tests r²SCAN-D3 lowered the potential's resting cells by 20 to 75 meV/atom, so the potential's structures are approximate.", "check_against_measurements": {"summary": "This method's density was compared with 44 bulk chalcogenide glasses. It was 5% low on average and 12% low at worst, and a change between any two was off by 4.4% (root mean square). Between like glasses of one series it did no better than keeping the volume of an atom constant. The error follows the composition, for a reason that is unchecked. Ge–As–Se glasses with at most 25% Ge and at least 60% Se were 6 to 10% too light and GeS₂ 12%, while selenides with 33 to 40% Ge were within 2%, glasses with Ga within about 3%, and tellurides 0 to 5% too light. The number density is the same quantity over the known mean mass, so it has the same errors. No deposited film was compared, and nor was any gap, formation energy or coordination number.", "properties": {"density": {"bar": "met", "least_change_taken_as_resolved": "13%"}, "number density": {"bar": "met", "least_change_taken_as_resolved": "13%"}}}, "density_g_per_cm3": {"mean": 4.893, "standard_error": 0.01}, "atoms_per_nm3": {"mean": 29.043, "standard_error": 0.06}, "mean_coordination": {"mean": 2.581, "standard_error": 0.005}, "formation_energy_ev_per_atom": {"mean": -0.022, "standard_error": 0.004}, "r2scan_gap_ev": {"mean": 0.562, "standard_error": 0.086}, "r2scan_gap_without_tail_states_ev": {"mean": 1.102, "standard_error": 0.039}, "hse06_gap_ev": {"mean": 0.83, "standard_error": 0.123}, "hse06_gap_without_tail_states_ev": {"mean": 1.505, "standard_error": 0.048}, "each_glass_density_g_per_cm3": [4.925, 4.887, 4.85, 4.828, 4.923, 4.915, 4.867, 4.926, 4.92, 4.836, 4.978, 4.887, 4.888, 4.868, 4.928, 4.862], "neighbours": {"Ge": {"Ge": {"number": 0.133, "distance_angstrom": 2.529}, "Se": {"number": 1.934, "distance_angstrom": 2.404}, "Te": {"number": 1.881, "distance_angstrom": 2.648}}, "Se": {"Ge": {"number": 1.896, "distance_angstrom": 2.404}, "Se": {"number": 0.002, "distance_angstrom": 2.397}, "Te": {"number": 0.128, "distance_angstrom": 2.617}}, "Te": {"Ge": {"number": 0.95, "distance_angstrom": 2.648}, "Se": {"number": 0.066, "distance_angstrom": 2.617}, "Te": {"number": 1.161, "distance_angstrom": 2.848}}}, "small_cells": {"asked": 6, "relaxed": 6, "with_hse06": 6, "whose_relaxation_ended_early": 0, "with_crystalline_order": 0}, "run_times": ["a learned potential's quench at 0.5 K/ps in LAMMPS, 4 melts to a run, 4 runs (400 atoms): 5,536 to 6,316 s each on 4 vCPUs (AMD EPYC).", "a learned potential's quench of 6 small cells in LAMMPS (79 atoms): 238 s on 4 vCPUs (AMD EPYC).", "r²SCAN-D3 relaxation, 6 runs (79 to 81 atoms): 260 to 714 s each on 16 vCPUs (AMD EPYC, Intel Xeon).", "r²SCAN-D3 single point, 6 runs (79 to 81 atoms): 12 to 42 s each on 16 vCPUs (AMD EPYC, Intel Xeon).", "HSE06 single point, 6 runs (79 to 81 atoms): 35 to 123 s each on 16 vCPUs (AMD EPYC, Intel Xeon)."]}